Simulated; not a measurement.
{"formula": "C20H20CoN2O8", "space_group": "P-1", "property": "lattice thermal conductivity", "of": {"temperature_K": 300}, "method": {"name": "the phonons' Boltzmann equation with three-phonon, four-phonon and isotope scattering but none by spins, and wave-like tunnelling between branches, on forces from r²SCAN+rVV10", "program": "The DFT code, phono3py 4.13 and FourPhonon 1.3, with our own scripts for the force constants", "known_error": "In our tests near 300 K, some in PBEsol, crystals that were too anharmonic for this method or had imaginary modes came out at 0.3 to 4 times the measured value."}, "notes": ["The forces are those of the antiferromagnetic state that was calculated, at 0 K. Heat that the spins carry is left out, and so is their scattering of phonons. That scattering would lower the lattice's part, above all where the spins are disordered. In our test at 300 K, MnF₂, MnO and MnTe, and NiO and Fe₂O₃ with a U, came out at 0.7 to 1.4 times their measured conductivities, but Cr₂O₃ at 3.4 times.", "An element's sites are numbered in the order in which the structure lists them.", "Wavevectors q are in the reciprocal axes of the conventional cell.", "The remaining notes are on the crystal's structure and ground state.", "Without a U, the gap in r²SCAN+rVV10 of a compound with moments on an open d shell can be several times too narrow.", "r²SCAN+rVV10 can choose the wrong magnetic order, or give one to a crystal that really has none."], "caution": "Some of these results are doubtful; see the notes after them.", "structure": {"cell": {"a": 5.604, "b": 7.963, "c": 10.545, "alpha": 105.79, "beta": 96.35, "gamma": 98.38}, "sites": [["N", "2i", 0.0036, 0.1942, 0.1842], ["H", "2i", 0.1299, 0.7733, 0.3893], ["H", "2i", 0.1309, 0.9891, 0.6071], ["H", "2i", 0.2375, 0.5589, 0.2482], ["H", "2i", 0.2563, 0.2398, 0.945], ["H", "2i", 0.3188, 0.7344, 0.8786], ["H", "2i", 0.3305, 0.5173, 0.6673], ["H", "2i", 0.3267, 0.1441, 0.2674], ["H", "2i", 0.3406, 0.3512, 0.4884], ["H", "2i", 0.3846, 0.5436, 0.1064], ["H", "2i", 0.4511, 0.111, 0.9289], ["Co", "1a", 0, 0, 0], ["C", "2i", 0.0019, 0.4372, 0.4343], ["C", "2i", 0.1274, 0.7184, 0.1249], ["C", "2i", 0.1752, 0.7115, 0.795], ["C", "2i", 0.1818, 0.5903, 0.6739], ["C", "2i", 0.184, 0.2218, 0.2866], ["C", "2i", 0.1898, 0.3397, 0.4111], ["C", "2i", 0.2935, 0.8706, 0.4371], ["C", "2i", 0.2925, 0.9925, 0.5595], ["C", "2i", 0.3204, 0.6351, 0.1873], ["C", "2i", 0.5035, 0.8773, 0.3773], ["O", "2i", 0.0886, 0.36, 0.8964], ["O", "2i", 0.2055, 0.8607, 0.0975], ["O", "2i", 0.3257, 0.1493, 0.9815], ["O", "2i", 0.4698, 0.2399, 0.7394]], "relaxed_in": "r²SCAN+rVV10", "starting_structure": "a measured one from the Crystallography Open Database"}, "values": {"conductivity_W_per_m_K": null}, "ground_state": {"method": "r²SCAN+rVV10", "program": "dft", "energy_above_hull_meV_per_atom": 193, "magnetic_order": "antiferromagnetic"}, "notes_on_the_results": {"notes": ["The conductivity isn't settled, since the calculation gives its phonons a mean width of 9.8% of their frequencies, which is too wide for the method, whose limit is 8%. That width may be the method's error, since the crystal has stiff bonds, with phonons up to 3573 cm⁻¹, and where such bonds swing, as in a molecular ion, this method can overstate four-phonon scattering. Without four-phonon scattering, whose calculated rates are unsure once they are so high, the mean width would be 2.4%. The fitted force constants give no imaginary phonon.", "Much of the heat would pass by tunnelling between modes, which this method overestimates in a crystal of weakly bound layers, chains or molecules. The solution itself came to 1.67 W/(m K), as a mean over directions. That and the figures below may be far off, and count as no values. In our tests, crystals that were too anharmonic mostly came out at 0.4 to 0.9 times their measured conductivities, but CuI at 4 times. The force constants were fitted to the forces in 70 randomly displaced supercells, with Born charges found by perturbation theory with PBEsol+U, on the crystal as relaxed in that, with a U of 3.32 eV on Co.", "By direction, the solution came to 1.41 W/(m K) along a, 1.22 along b and 2.10 along c, and its principal values are 0.98, 1.33 and 2.70. The lowest lies 26° from b. The lowest isn't settled, since much of it is tunnelling between modes, which this method overestimates across weakly bound layers or chains.", "The heat capacity is 1.82 MJ/(m³ K). In displacements as large as classical thermal motion's, the cubic forces are 12% of the harmonic ones. The strongest bonds set that figure, which says little of a loosely held atom. Over all the modes, most of which carry little heat, the phonons' widths are on average 9.8% of their frequencies, and would be 2.4% without four-phonon scattering. Four-phonon collisions make 32% of the scattering of those that carry the heat.", "Half of the heat is carried by phonons below 49 cm⁻¹, and nine tenths below 179, in a spectrum that reaches 3573 and whose widest gap runs from 1656 to 2882. Half is carried by free paths of over 5.5 nm, in modes that hold 1.2% of the heat capacity. Half is carried by phonons that are faster than 2.4 km/s, and half by those that live longer than 2.0 ps. These medians follow whichever modes still carry the heat, so more scattering can raise them.", "By frequency, in steps of 25 cm⁻¹ from zero, the shares of the heat are 8, 43, 15, 8, 7, 5, 3, 3, 1 and 1%, with 5% above 250. By branch, counted from the lowest at each wavevector, the first 6 carry 21, 26, 10, 7, 3 and 4%, and the other 147 together 30%.", "These are the 8 modes with the largest shares of the heat on this mesh of 75 wavevectors, each with its number of equivalent wavevectors, its frequency, speed and lifetime, and their joint share: branch 2 at q = (0, 1/5, −1/3), ×2, 34 cm⁻¹, 4.9 km/s, 4.5 ps, 7.8%; branch 1 at q = (0, 0, 1/3), ×2, 25 cm⁻¹, 2.5 km/s, 9.3 ps, 4.5%; branch 2 at q = (0, 1/5, 0), ×2, 26 cm⁻¹, 3.7 km/s, 5.3 ps, 3.8%; branch 2 at q = (1/5, 1/5, −1/3), ×2, 40 cm⁻¹, 3.0 km/s, 5.1 ps, 2.8%; branch 1 at q = (0, 1/5, 0), ×2, 19 cm⁻¹, 2.1 km/s, 12 ps, 2.7%; branch 2 at q = (0, 0, 1/3), ×2, 28 cm⁻¹, 2.5 km/s, 5.4 ps, 2.6%; branch 3 at q = (0, 1/5, 0), ×2, 43 cm⁻¹, 4.4 km/s, 2.0 ps, 2.1%; branch 1 at q = (0, 2/5, −1/3), ×2, 30 cm⁻¹, 4.3 km/s, 2.1 ps, 2.0%. The modes nearest Γ also stand for the longer waves that the mesh misses, so their shares, and those of the lowest frequencies, depend on the mesh. The four-phonon rates are sampled at random, so the lifetime and share of a mode that is scattered mostly that way can be far off.", "It would be 34% higher without four-phonon scattering, the same with one isotope of each element, and the same by relaxation times, which treat every collision as resisting the flow. Tunnelling between modes gives 61% of it, or 1.0 W/(m K), which is left out of the shares of the heat above. Our own correction for the longest sound waves, which phono3py's mesh samples poorly, gives 7% of the conductivity. In grains of 100 nm, whose walls scatter every phonon, it is 1.61 W/(m K), or 96% as much. That includes 1.0 W/(m K) of tunnelling, which was calculated again with the walls' scattering added to the modes' widths. Of the heat in those grains, tunnelling aside, half is carried below 53 cm⁻¹ and nine tenths below 188, and the lowest three branches carry 54%. Tunnelling isn't calculated again for the mean values without four-phonon scattering and with one isotope of each element, but is held at 1.0 W/(m K).", "By the fitted force constants, the lowest optical mode at Γ is 46 cm⁻¹, with 50% of its kinetic energy on C and 32% on O (16% on O1 and 10% on O4); and the lowest mode of the waves that double the cell, at q = (0, 1/2, 1/2), is 29 cm⁻¹, with 44% of its kinetic energy on C, 22% on Co and 20% on O. Under 40 cm⁻¹ the fit can be off by tens of cm⁻¹, and can hide a weak instability. A mode can be low because its atoms are heavy, so these shares needn't show which atom is held most loosely.", "At 300 K its phonons are strongly damped. Heat then also shifts their frequencies, which is left out, and can change the value by a third or more. The widths and the four-phonon share may be too high, and the conductivity too low, since the crystal has stiff bonds, with phonons up to 3573 cm⁻¹, and where such bonds swing, as in a molecular ion, this method can overstate four-phonon scattering. Hydrogen's zero-point motion is large, and its effect on the force constants is left out. In our test, r²SCAN gave LiH 1.5 times its measured conductivity, and NaH 3 times a pressed pellet's.", "In its harmonic spectrum, by frozen waves, a mode at Γ or on the zone's boundary is too soft, beside the calculation's noise, to be sure of its frequency or that it's real.", "The remaining notes are on the crystal's structure and ground state.", "Its volume ends 6% smaller than in the measured structure from which it began. The calculation leaves out thermal and zero-point expansion."]}, "run_times": {"this_property": ["Drawing of randomly displaced supercells: 46 s on 4 vCPUs (Intel Xeon).", "r²SCAN+rVV10 single point, 74 runs (spin-polarised): from 93 s (510 atoms, 1 k-point) to 19 min (510 atoms, 6 k-points) on 16 vCPUs, summing to 5.5 h.", "PBEsol+U single point, 2 runs (102 atoms, 12 k-points, spin-polarised): 14 to 18 s each on 16 vCPUs (AMD EPYC).", "PBEsol+U search for the lowest filling of the orbitals (102 atoms, 4 k-points, spin-polarised, light settings): 7.0 min on 16 vCPUs (AMD EPYC).", "PBEsol+U relaxation, 3 runs (102 atoms, spin-polarised): from 19 s (12 k-points, 2 steps) to 90 s (12 k-points, 16 steps) on 16 vCPUs (AMD EPYC), summing to 2.6 min.", "PBEsol+U single point with band energies, 3 runs (102 atoms, 48 k-points, spin-polarised): from 58 s (bands at 30 k-points) to 1.7 min (bands at 96 k-points) on 16 vCPUs (AMD EPYC), summing to 3.9 min.", "PBEsol+U DFPT permittivity and Born charges with their ground state (102 atoms, 18 k-points, further k-points of its own for the field's response, spin-polarised): 5.4 min on 16 vCPUs (AMD EPYC).", "phono3py and FourPhonon, phonon Boltzmann transport with three-phonon scattering and randomly sampled four-phonon processes, after a fit of force constants to given forces (51 atoms, 75 three-phonon q-points): 1.8 h on 16 vCPUs (Intel Xeon).", "Together these used 122 vCPU-hours."]}}